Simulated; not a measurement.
{"material": "rutile TiO₂, as a (101) film strained 25% of the way to the lattice of SnO₂", "wanted": "its permittivity, soft modes and gap, as a capacitor's dielectric", "series": ["rutile TiO₂, as a (hkl) film strained 25% of the way to the lattice of SnO₂: the film's plane changes", "rutile TiO₂, as a (101) film strained 25% of the way to the lattice of an electrode: the electrode changes", "rutile TiO₂, as a (101) film strained towards the lattice of SnO₂: the share of the misfit changes"], "method": "Plane-wave PAW DFT in VASP 6.6.1 (a patched build, r10), at 0 K and without spin, in a neutral periodic cell, Ti₈O₁₆. It has a cutoff of 600 eV, mostly the GW potentials, a correction for Pulay stress, and 16 k-points, moved a quarter of a step off Γ. The learned potential PET-MAD searched for distortions from 33 shaken starts, and PBEsol relaxed its lowest minimum. As that was polar, PBEsol also relaxed three starts with rutile's vibration at (½, ½, ¼) in place of the polar shift, and went on from one that ended lower. Each functional relaxed the atoms and the lattice itself, and went on downhill wherever a vibration at Γ was unstable, alone or with a strain, whose stiffness was taken from the learned potential. So only distortions with this cell's period were tried. The film is a bulk cell with no surfaces, which can stretch and shear out of its plane. Its strain is counted from the stress-free cell's lattice in the same functional, made tetragonal at its own volume, and is positive in tension. The electrode gives only its lattice, which is relaxed in that functional without spin. The misfit is between the two crystals' lattices, each averaged to its ideal phase's symmetry. Force constants are by central differences: along all 69 directions in PBEsol, and along the soft and polar ones (15 in r²SCAN+rVV10 and 12 in the LDA) in the others, with PBEsol's between the rest. Optical permittivities and Born charges are by perturbation theory, which VASP doesn't have for meta-GGAs. So each permittivity that is labelled r²SCAN+rVV10 has that functional's structure and forces, but PBEsol's optical part and Born charges on that structure. For fields of 1 MV/cm, the atoms are relaxed at fixed strain under the field's forces on their zero-field Born charges, with the symmetry that the field leaves. Gaps are on a finer mesh through Γ. A hybrid's is for the r²SCAN+rVV10 structure, as PBEsol's gap there plus the hybrid's change from it on a coarse mesh. The dielectric-dependent hybrid is PBE0 with its share of exact exchange set to 1 over PBEsol's mean optical permittivity there.", "definitions": "Permittivities are relative and at fixed strain, for one domain with classical ions at 0 K, and have no part from moving walls, hopping defects or carriers. a, b and c are the conventional axes of the ideal rutile structure, as this cell deforms them. Where it shears them, values along a, b and c are along the three perpendicular directions that lie nearest to them. A mean is a third of the trace. A numerical range is for every force constant being 0.1 eV/Å² stiffer or softer, and a permittivity is given as over a value where a direction that carries a dipole is too flat to resolve. The permittivity between two fields is the change in electric displacement over the change in field, each applied to the relaxed cell. An axis's soft mode is the lowest transverse vibration that gives at least a tenth of the ions' permittivity along it, or else the one that gives most. Where several give about a tenth, a slight change in the forces can change which that is. Even with no strain, a film's plane can split equal vibrations, and so their share. A negative frequency is an imaginary one. A polar distortion is one that allows a polarisation which the ions on their ideal sites wouldn't, and may be only a dopant's off-centring. Shifts are from the nearest ideal sites, less the anions' mean shift. Their polarisation has no part from the electrons, and includes that of the atoms that move around a dopant or vacancy, which isn't ferroelectricity. Space groups hold within 0.012 Å, and coordinations are Hoppe's effective ones. A cell's framework is the bonds of the cations on Ti's sites, up to 1.3 times each one's mean length. The cell counts as its phase while it keeps most of the ideal framework's bonds, gains few others, and keeps roughly its shape, so it may be tilted, distorted, or rebuilt around a dopant.", "known_errors": ["Against measurements, where the first method is judged by marks that were set beforehand. In these checks alone, a cell with any polar distortion counts as having a 1/ε of 0, since none of the measured crystals is ferroelectric.", "1/ε of rutile, anatase, SnO₂ and GeO₂ at room temperature, in r²SCAN+rVV10, PBEsol and the LDA: 7 values are off by a mean 27%, 31% and 21%, or with signs −23%, −31% and −19% (mark 20%). That misses.", "1/ε of rutile, titanates and BaZrO₃ under 50 K, in r²SCAN+rVV10, PBEsol and the LDA: 6 values are off by a mean 32%, 49% and 31%, or with signs −27%, −49% and −2.7% (mark 20%). That misses.", "1/ε between undoped oxides or their axes, in r²SCAN+rVV10, PBEsol and the LDA: 20 changes are off by 23%, 24% and 26% of their mean size (mark 50%); the sign is right in 20, 20 and 20 of 20 (mark 80%). That passes. Scored again afterwards, with each polar cell's own permittivity: 20 changes are off by 24%, 26% and 26% of their mean size; the sign is right in 20, 19 and 20 of 20.", "Anatase's soft mode under strain, with no measurement on strained rutile, in r²SCAN+rVV10, PBEsol and the LDA: 3 changes are off by 113%, 121% and 62% of their mean size (mark 50%); the sign is right in 3, 3 and 3 of 3 (mark 100%). That misses.", "SrTiO₃'s permittivity between ±1 MV/cm at room temperature, from a fit that is probably extrapolated, and which of two directions in rutile a field lowers more, in r²SCAN+rVV10, PBEsol and the LDA: 1 value is off by 39%, 54% and 17%, or with signs 39%, 54% and 17% (mark 30%); the sign is right in 1, 1 and 1 of 1 (mark 100%). That misses.", "Undoped oxides' soft modes at room temperature, in r²SCAN+rVV10, PBEsol and the LDA: 11 values are off by a mean 17%, 27% and 15%, or with signs −14%, −27% and −9% (mark 15%). That misses.", "Lattice constants from rutile to RuO₂, IrO₂ and SnO₂, in r²SCAN+rVV10, PBEsol and the LDA: 6 changes are off by 10%, 17% and 16% of their mean size (mark 20%); the sign is right in 6, 6 and 6 of 6 (mark 100%). That passes.", "Undoped oxides' lattice constants at room temperature, in r²SCAN+rVV10, PBEsol and the LDA: 12 values are off by a mean 0.2%, 0.3% and 1.2%, or with signs −0.2%, −0.3% and −1.2% (mark 0.5%). That passes.", "Undoped oxides' optical permittivity, which for the first method is PBEsol's on its structure, in r²SCAN+rVV10, PBEsol and the LDA: 7 values are off by a mean 15%, 16% and 15%, or with signs 15%, 16% and 15% (mark 10%). That misses.", "Undoped oxides' gaps, mostly optical ones, in HSE06, the dielectric-dependent hybrid, r²SCAN+rVV10, PBEsol and the LDA: 18 values are off by a mean 8%, 6%, 29%, 42% and 40%, or with signs −2.6%, 3.0%, −29%, −42% and −40% (mark 10%); 11 changes are off by 38%, 20%, 38%, 48% and 43% of their mean size (mark 50%); the sign is right in 10, 11, 10, 9 and 10 of 11 (mark 80%). That passes.", "Undoped rutile TiO₂ is much too soft here. Its permittivity in r²SCAN+rVV10 is about 270 along a and 440 along c, against a measured 90 and 167 at room temperature, and 115 and 251 at 4 K (Samara and Peercy). So it probably turns polar too readily with strain or dopants. In PBEsol even the stress-free crystal distorts, by its vibration at (½, ½, ¼), which the real one doesn't.", "A ferroelectric cell's permittivity is that of one frozen domain. So a dopant or strain that makes it more polar can lower it here, and yet raise it at room temperature, by bringing the Curie point nearer. No such permittivity has a check against measurements.", "A finer k-mesh moved a soft mode's force constant by up to 0.1 eV/Å² in rutile, anatase and SrTiO₃, which is about 3% of a permittivity of 100, and 30% of one of 1,000. Equivalent axes can differ by as much. Four cases were repeated whole on finer meshes, which moved their gaps by under 1%.", "In the first 63 repeats in Quantum ESPRESSO, with other potentials, PBEsol's 1/ε differed by a median 3%. Soft crystals differed more: KTaO₃'s permittivity was about 330 here and 2,500 there, and BaO's 109 and 75.", "The learned potential slightly favours polar forms. Of the first 135 cells that were searched again from another seed, two ended lower, by 1 and 4 meV per formula unit. "], "doubts": ["Some of these results are doubtful; see the notes after them."], "static_permittivity_normal_to_the_film": {"r²SCAN+rVV10": 339, "LDA": 456}, "static_permittivity_along_a_b_c": {"r²SCAN+rVV10": [261, 249, 520], "LDA": [410, 354, 850]}, "mean_static_permittivity": {"r²SCAN+rVV10": 342, "LDA": 540}, "principal_static_permittivities": {"r²SCAN+rVV10": [217, 249, 560], "LDA": [265, 354, 990]}, "optical_permittivity_along_a_b_c": {"LDA": [7.36, 7.37, 8.96]}, "normal to the film": {"static_permittivity's_numerical_range": {"r²SCAN+rVV10": [313, 370], "LDA": [407, 530]}, "permittivity_between_fields_of_±1_MV_per_cm": {"r²SCAN+rVV10": 313, "LDA": 282}, "polarisation_gained_in_each_field_uC_per_cm2": {"r²SCAN+rVV10": [27.51, 27.78], "LDA": [24.9, 24.9]}, "energy_stored_in_each_field_J_per_cm3": {"r²SCAN+rVV10": [11.66, 11.8], "LDA": [10.13, 10.13]}}, "soft_mode_along_a_b_c_per_cm": {"r²SCAN+rVV10": [86, 78, 86], "LDA": [67, 77, 67]}, "its_share_of_the_ions'_permittivity": {"r²SCAN+rVV10": [0.46, 0.12, 0.61], "LDA": [0.64, 0.37, 0.84]}, "gap_eV": {"r²SCAN+rVV10": 2.23, "LDA": 1.84, "HSE06": 3.41, "dielectric-dependent hybrid": 3.04}, "dielectric-dependent_hybrid's_share_of_exact_exchange": 0.129, "space_group": {"r²SCAN+rVV10": "P1, barely polar", "PBEsol": "P1, barely polar", "LDA": "P2_1/c"}, "a_b_c_A": {"r²SCAN+rVV10": [4.62, 4.625, 2.945], "LDA": [4.587, 4.595, 2.912]}, "angles_deg": {"r²SCAN+rVV10": [90.0, 91.0, 90.0], "LDA": [90.0, 91.1, 90.0]}, "volume_per_formula_unit_A3": {"r²SCAN+rVV10": 31.45, "LDA": 30.68}, "mean_polar_shift_of_Ti_along_a_b_c_A": {"r²SCAN+rVV10": [0.0, 0.0, 0.0], "LDA": [0.0, 0.0, 0.0]}, "polarisation_of_the_ions'_shifts_by_formal_charges_uC_per_cm2": {"r²SCAN+rVV10": 0.1, "LDA": 0.0}, "as_a_film": {"normal_along_a_b_c": [0.54, 0.0, 0.84], "electrode's_a_c_A": {"r²SCAN+rVV10": [4.747, 3.201], "LDA": [4.724, 3.192]}, "strain_of_a_c_that_sets_the_plane_percent": {"r²SCAN+rVV10": [0.89, 2.12], "LDA": [0.95, 2.34]}, "mean_stress_in_the_plane_GPa": {"r²SCAN+rVV10": 3.9, "LDA": 4.5}, "energy_over_the_stress-free_cell_meV_per_formula_unit": {"r²SCAN+rVV10": 9.1, "LDA": 10.5}}, "what_explains_them_in_r²SCAN+rVV10": {"by_element": {"Ti": {"mean_bond_A": 1.958, "shortest_bond_A": 1.904, "coordination": 5.9, "largest_shift_A": 0.07}, "O": {"largest_shift_A": 0.01}}, "framework's_bonds": {"ideal": 48, "lost": 0, "new": 0}, "valence_edge": {"over_the_mean_potential_at_the_oxygen_cores_eV": 122.75, "elements'_shares": {"O": 0.96}}, "conduction_edge": {"over_the_mean_potential_at_the_oxygen_cores_eV": 124.97, "elements'_shares": {"Ti": 0.96}}}, "changes": {"from": "rutile TiO₂, as a (101) film at 0% biaxial strain", "1000 over the static permittivity normal to the film": {"r²SCAN+rVV10": 0.4, "LDA": -1.2, "methods_agree_on_the_sign": "no"}, "1000 over the mean static permittivity": {"r²SCAN+rVV10": -0.2, "LDA": -2.2, "methods_agree_on_the_sign": "no"}, "the permittivity between fields of ±1 MV/cm normal to the film": {"r²SCAN+rVV10": 40.0, "LDA": 44.0, "methods_agree_on_the_sign": "yes"}, "the gap, in eV": {"r²SCAN+rVV10": 0.02, "LDA": 0.0, "HSE06": 0.01, "dielectric-dependent hybrid": 0.04, "methods_agree_on_the_sign": "too close to tell"}}, "wholly_in_r²SCAN+rVV10": {"method": "The same structure and force constants, with r²SCAN+rVV10's own optical permittivity and Born charges, from finite fields on a k-mesh of their own. In tests in PBEsol, such meshes made the optical permittivity 2 to 3% too low.", "static_permittivity_along_a_b_c": [249, 237, 488], "optical_permittivity_along_a_b_c": [6.24, 6.21, 7.61]}, "r²SCAN+rVV10_structure": {"cell_A": [[4.619, 4.625, -0.068], [4.619, -4.625, -0.068], [-4.608, 0.0, -5.821]], "fractional_positions": {"Ti": "0.3755 0.8854 0.7499; 0.1348 0.6243 0.2501; 0.8745 0.3646 0.7501; 0.2420 0.2563 0.5000; 0.6151 0.1257 0.2498; 0.9929 0.9929 0.0001; 0.7579 0.7435 0.4997; 0.5073 0.5075 0.0002", "O": "0.3754 0.1808 0.7511; 0.3745 0.5696 0.7486; 0.0557 0.7503 0.5011; 0.4448 0.7497 0.4990; 0.1246 0.3195 0.2486; 0.1253 0.9305 0.2514; 0.1945 0.4994 0.9984; 0.8749 0.0691 0.7489; 0.8752 0.6804 0.7513; 0.5555 0.2502 0.5016; 0.9443 0.2499 0.4989; 0.6253 0.4304 0.2510; 0.3052 0.0003 0.0010; 0.6942 0.9997 0.9989; 0.6248 0.8197 0.2491; 0.8056 0.5003 0.0011"}}, "notes_on_the_results": {"doubts": ["In r²SCAN+rVV10, PBEsol and the LDA a vibration is so flat that the space group, and the directions of any tilts or polarisation, aren't settled."]}, "run_times": ["a search with the learned potential PET-MAD, 3 runs (12 to 24 atoms): 35 to 129 s each on 16 vCPUs (AMD EPYC).", "PBEsol relaxation in VASP, 13 runs (12 to 24 atoms): 195 to 1,253 s each on 16 vCPUs (AMD EPYC, Intel Xeon).", "PBEsol forces on displaced atoms in VASP, 22 runs (24 atoms): 512 to 1,108 s each on 16 vCPUs (AMD EPYC, Intel Xeon).", "r²SCAN+rVV10 relaxation in VASP, 3 runs (12 to 24 atoms): 706 to 1,492 s each on 16 vCPUs (AMD EPYC, Intel Xeon).", "PBEsol permittivity and Born charges by perturbation theory in VASP, 3 runs (24 atoms): 1,186 to 1,265 s each on 16 vCPUs (AMD EPYC).", "r²SCAN+rVV10 forces on displaced atoms in VASP, 10 runs (24 atoms): 730 to 974 s each on 16 vCPUs (AMD EPYC, Intel Xeon).", "r²SCAN+rVV10 relaxation under constant forces in VASP, 8 runs (24 atoms): 419 to 3,005 s each on 16 vCPUs (AMD EPYC).", "r²SCAN+rVV10 levels on a fine mesh in VASP (24 atoms): 515 s on 16 vCPUs (AMD EPYC).", "PBEsol relaxation under constant forces in VASP, 3 runs (24 atoms): 117 to 1,203 s each on 16 vCPUs (AMD EPYC, Intel Xeon).", "PBEsol levels on a fine mesh in VASP, 3 runs (24 atoms): 228 to 314 s each on 16 vCPUs (AMD EPYC).", "LDA relaxation in VASP, 3 runs (12 to 24 atoms): 483 to 877 s each on 16 vCPUs (AMD EPYC, Intel Xeon).", "LDA forces on displaced atoms in VASP, 2 runs (24 atoms): 286 to 502 s each on 16 vCPUs (AMD EPYC, Intel Xeon).", "LDA permittivity and Born charges by perturbation theory in VASP (24 atoms): 1,393 s on 16 vCPUs (AMD EPYC).", "LDA relaxation under constant forces in VASP (24 atoms): 550 s on 16 vCPUs (AMD EPYC).", "LDA levels on a fine mesh in VASP (24 atoms): 181 s on 16 vCPUs (Intel Xeon).", "HSE06 single point in VASP, 2 runs (24 atoms): 632 to 667 s each on 32 vCPUs (AMD EPYC).", "dielectric-dependent hybrid single point in VASP (24 atoms): 433 s on 32 vCPUs (AMD EPYC).", "r²SCAN+rVV10 permittivity and Born charges in finite fields in VASP (24 atoms): 1,073 s on 32 vCPUs (AMD EPYC)."]}